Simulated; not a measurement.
{"formula": "YbPO4", "space_group": "I4_1/amd", "property": "relaxed structure and ground state", "method": {"name": "rVV10", "program": "VASP 6.6.1", "in_general": "The crystal is relaxed with density functional theory in VASP, a plane-wave PAW code, using rVV10, a nonlocal van der Waals functional, with spin. DFT starts from a learned potential's guess (PET-MAD or PET-OMat) where that lies near the starting structure, and from the starting structure too where the guess goes far. A few collinear magnetic orders are tried wherever a moment survives, and the relaxation keeps the starting symmetry unless such an order lowers it. All this is at 0 K, for perfectly ordered crystals, without zero-point energy, spin–orbit coupling or a Hubbard U. VASP gives the energies, forces and stresses, and our own optimiser moves the atoms and the cell, with the stress corrected for the finite cutoff.", "caveats": ["The ground state's runs didn't search the filling of the open d or f shell, so a state of lower energy, perhaps with a gap, may have been missed."]}, "notes": ["Yb's 4f electrons are in the valence. Functionals often place such levels poorly, and we haven't tested rVV10 on them."], "caution": "Some of these results are doubtful; see the notes after them.", "values": {"volume_Å3_per_atom": 12.09, "density_g_per_cm3": 6.13, "formation_energy_eV_per_atom": -2.864, "band_gap_eV": 0.0, "magnetic_order": "ferromagnetic", "net_spin_moment_μB_per_formula_unit": 1.0, "largest_atomic_spin_moment_μB": 0.84}, "structure": {"origin_choice": 2, "cell": {"a": 6.907, "c": 6.083}, "sites": [["Yb", "4a", 0, 0.75, 0.125], ["P", "4b", 0, 0.25, 0.375], ["O", "16h", 0, 0.0739, 0.2146]], "relaxed_in": "rVV10", "starting_structure": "a measured one from the Crystallography Open Database", "before_relaxation": {"space_group": "I4_1/amd", "origin_choice": 2, "cell": {"a": 6.809, "c": 5.964}, "sites": [["Yb", "4a", 0, 0.75, 0.125], ["P", "4b", 0, 0.25, 0.375], ["O", "16h", 0, 0.074, 0.215]]}}, "measured": ["Measured at an unlisted temperature: a = 6.809 Å and c = 5.964 Å (Ni et al., American Mineralogist 80, 21, 1995; COD 9001660). The relaxed volume is 5.0% larger. In the measured cell, the relaxed fractional coordinates put every atom within 0.01 Å of its measured place."], "notes_on_the_results": {"notes": ["Relaxed YbPO₄: space group I4_1/amd, 12 atoms in the primitive cell, 12.09 Å³ per atom, 6.13 g/cm³", "Neighbours: Yb has 8 O (4 at 2.30 and 4 at 2.40 Å) [distorted YbO₈ triangular dodecahedron]. P has 4 O at 1.56 Å. O has 1 P at 1.56 Å and 2 Yb at 2.30 and 2.40 Å. The shortest Yb–Yb distance is 3.77 Å.", "Formation energy: −2.864 eV per atom, from fcc Yb (space group Fm-3m), black P (space group Cmce; measured enthalpies usually start from red P or else from white P, which lies higher) and O₂ molecules.", "Magnetism: undecided, since an order in a larger cell might lie lower by a rougher run, and the search that included it couldn't be completed. The results here are for the lowest of the others, which is ferromagnetic, with a net moment of 1.00 μB per formula unit (μ₀M = 0.161 T). The moments within atomic spheres, whose radii are about 0.4 of each atom's shortest bond and so grow with it, are Yb 0.84, O 0.03 μB.", "This is the lowest state found from 17 collinear starts. On one structure close to the final one, rougher runs with fewer k-points give the states these energies in meV per Yb, by the share of Yb–Yb pairs that are opposed: none at 3.76 Å and half at 3.79 Å, −22; half at 3.76 Å and none at 3.79 Å, −22; parallel, 0; all at 3.76 Å and none at 3.79 Å, +8.4. The lowest of them had no final run. The list leaves out further states, from +12.9 up.", "The starting symmetry leaves electrons in a partly filled degenerate level, so strains that split it were tried too, and led to this state.", "Spin–orbit coupling, which is left out here, splits an f shell's levels by itself, so the real crystal may have no such gain and no such distortion.", "That distortion shifts atoms by up to 0.02 Å, which is averaged out in the structure above.", "Band gap (rVV10): none, so it is a metal. The density of states at the Fermi level, averaged over about 0.1 eV, is 1.27 per eV per atom. Its spin polarisation is 100%, in favour of the minority spin. It is a half-metal: the majority spin has a gap of 5.61 eV, with the Fermi level 0.41 eV above the gap's lower edge."]}, "run_times": {"this_calculation": ["VASP, rVV10 single point, 19 runs (12 atoms): from 69 s (3×3×3 k-mesh, spin-polarised, light settings) to 25 min (96 k-points, spin-polarised, light settings) on 16 vCPUs, summing to 1.8 h.", "VASP, rVV10 single point, 10 runs (spin-polarised): from 8.5 min (24 atoms, 48 k-points, light settings) to 7.5 h (48 atoms, 48 k-points, light settings) on 32 vCPUs, summing to 16 h.", "The learned potential PET-OMat, finite-difference Hessian to precondition DFT's relaxation, 11 runs: from 7 s (12 atoms) to 16 s (48 atoms) on 4 vCPUs, summing to 1.8 min.", "VASP, rVV10 relaxation, 8 runs (12 atoms, spin-polarised): from 11 min (7×7×7 k-mesh, 4 steps) to 1.7 h (7×7×7 k-mesh, 7 steps) on 16 vCPUs, summing to 5.4 h.", "VASP, rVV10 relaxation (24 atoms, 96 k-points, spin-polarised, 7 steps): 3.3 h on 32 vCPUs (AMD EPYC).", "VASP, rVV10 relaxation, unfinished, 2 runs (spin-polarised): 5.0 h (48 atoms, 45 k-points) and 10 h (24 atoms, 192 k-points) on 32 vCPUs.", "VASP, rVV10 single point, unfinished (48 atoms, 96 k-points, spin-polarised): 10 h on 32 vCPUs (AMD EPYC).", "VASP, rVV10 single point with band energies, 2 runs (12 atoms, 7×7×7 k-mesh, spin-polarised): 16 min (bands at 171 k-points) and 49 min (bands at 175 k-points) on 16 vCPUs (AMD EPYC).", "Together these used 1545 vCPU-hours."]}}